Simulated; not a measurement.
{"formula": "C12H16OSe2", "space_group": "P-1", "property": "relaxed structure and formation energy", "method": {"name": "r²SCAN+rVV10", "program": "dft", "known_error": "On molecular and organic crystals with hydrogen in our tests, none with a Hubbard U, it put 14 formation energies 0.1 eV per atom below their measured enthalpies, and made volumes 5% too small, on average. Its competing phases and elements may have used any of our builds. Put on one zero, their energies agreed within 0.13 meV per atom in nine of ten, but about one magnetic run in fifty ended in another state."}, "notes": ["The hull is built from a list of measured and predicted phases of these elements, in the same method. Most of those were relaxed by a learned potential and then loosely by DFT, which in a few left the potential's cell as it was.", "The formation energy leaves out zero-point energy, which matters with so much hydrogen.", "The cohesive energy is relative to free atoms, and not to free molecules.", "An organic compound can lie far above the hull and still keep, since its bonds change only over high barriers.", "The groups are judged by their atoms' distances, and leave out bonds to metals.", "A label such as C1 counts that element's sites, in the structure's order.", "The formation energy is relative to graphite, H₂ molecules, O₂ molecules and trigonal Se.", "Our list of phases has no other structure of this formula, so none was compared.", "In a crystal of molecules, the gap in r²SCAN+rVV10 was typically 35 to 45% narrower than by G₀W₀ in our tests."], "structure": {"cell": {"a": 7.84, "b": 7.897, "c": 9.859, "alpha": 107.34, "beta": 92.03, "gamma": 90.66}, "sites": [["C", "2i", 0.0134, 0.4446, 0.3139], ["C", "2i", 0.0144, 0.1443, 0.8935], ["C", "2i", 0.0888, 0.8982, 0.6121], ["C", "2i", 0.1564, 0.1823, 0.8101], ["C", "2i", 0.1867, 0.3684, 0.3251], ["C", "2i", 0.1899, 0.0664, 0.6749], ["C", "2i", 0.2577, 0.3358, 0.8651], ["C", "2i", 0.3212, 0.11, 0.5985], ["C", "2i", 0.3561, 0.9477, 0.1112], ["C", "2i", 0.366, 0.1362, 0.2077], ["C", "2i", 0.3882, 0.3777, 0.7878], ["C", "2i", 0.4193, 0.2649, 0.6532], ["H", "2i", 0.0001, 0.5646, 0.4024], ["H", "2i", -0.0014, 0.479, 0.2149], ["H", "2i", 0.0002, 0.0033, 0.8811], ["H", "2i", 0.0443, 0.0876, 0.3594], ["H", "2i", 0.0301, 0.2186, 1.0055], ["H", "2i", 0.0982, 0.852, 0.4969], ["H", "2i", 0.2079, 0.3396, 0.4268], ["H", "2i", 0.2324, 0.4254, 0.9694], ["H", "2i", 0.2839, 0.4687, 0.3216], ["H", "2i", 0.3085, 0.9402, 0.004], ["H", "2i", 0.3439, 0.0208, 0.4935], ["H", "2i", 0.4096, 0.1397, 0.3156], ["H", "2i", 0.4596, 0.2134, 0.1683], ["H", "2i", 0.4648, 0.4979, 0.833], ["H", "2i", 0.482, 0.889, 0.1048], ["H", "2i", 0.481, 0.7029, 0.4094], ["O", "2i", 0.203, 0.2124, 0.2102], ["Se", "2i", 0.1853, 0.7154, 0.6926], ["Se", "2i", 0.2076, 0.7897, 0.1785]], "relaxed_in": "r²SCAN+rVV10", "before_relaxation": {"source": "a measured one from the Crystallography Open Database", "space_group": "P-1", "cell": {"a": 7.923, "b": 7.978, "c": 10.109, "alpha": 108.1, "beta": 92.4, "gamma": 91.04}, "sites": [["C", "2i", 0.0134, 0.4394, 0.3133], ["C", "2i", 0.0179, 0.1463, 0.8922], ["C", "2i", 0.0885, 0.898, 0.6142], ["C", "2i", 0.1585, 0.184, 0.8092], ["C", "2i", 0.1863, 0.3663, 0.3239], ["C", "2i", 0.1895, 0.067, 0.676], ["C", "2i", 0.2593, 0.3375, 0.8628], ["C", "2i", 0.3196, 0.1108, 0.6016], ["C", "2i", 0.3501, 0.9452, 0.1125], ["C", "2i", 0.363, 0.1341, 0.2093], ["C", "2i", 0.3876, 0.3793, 0.7873], ["C", "2i", 0.4173, 0.2657, 0.6556], ["H", "2i", 0.0035, 0.5463, 0.3945], ["H", "2i", 0.0064, 0.4769, 0.2286], ["H", "2i", 0.0148, 0.0195, 0.8846], ["H", "2i", 0.0317, 0.0837, 0.3639], ["H", "2i", 0.0385, 0.2153, 0.9917], ["H", "2i", 0.0956, 0.857, 0.5116], ["H", "2i", 0.2013, 0.3396, 0.4129], ["H", "2i", 0.2399, 0.4154, 0.9529], ["H", "2i", 0.2748, 0.4545, 0.3219], ["H", "2i", 0.307, 0.9455, 0.0192], ["H", "2i", 0.3416, 0.0327, 0.5122], ["H", "2i", 0.3993, 0.1358, 0.3047], ["H", "2i", 0.4478, 0.2029, 0.1765], ["H", "2i", 0.4546, 0.4847, 0.8256], ["H", "2i", 0.4646, 0.8964, 0.1026], ["H", "2i", 0.4964, 0.7062, 0.3973], ["O", "2i", 0.2013, 0.2105, 0.2105], ["Se", "2i", 0.1823, 0.7204, 0.6946], ["Se", "2i", 0.2015, 0.7906, 0.1777]]}}, "values": {"formation_energy_eV_per_atom": -0.089, "energy_above_hull_meV_per_atom": 160, "cohesive_energy_eV_per_atom": 4.55, "band_gap_eV": 3.04, "gap_is_direct": false, "least_direct_gap_eV": 3.09, "density_g_per_cm3": 1.91, "volume_Å3_per_atom": 9.39, "magnetic_order": "none", "covalent_groups_of_non_metals_per_formula_unit": {"C12H16OSe2": 1}, "dimensions_of_bonding": 0, "is_polar": false, "nearest_neighbours_Å": {"C–H": 1.08, "C–C": 1.39, "C–O": 1.41, "C–Se": 1.97}, "neighbours": {"C1, C2, C3 and C9": "2 H at 1.09 Å (108 to 111° apart), 1 C at 1.49 to 1.51 Å and 1 Se at 1.97 to 1.99 Å (C–C–Se 108 to 116°)", "C4 and C6": "3 C at 1.40 to 1.49 Å", "C5 and C10": "2 H at 1.10 Å (107° apart), 1 O at 1.41 to 1.42 Å and 1 C at 1.51 Å (O–C–C 109°)", "C7, C8, C11 and C12": "1 H at 1.08 to 1.09 Å and 2 C at 1.39 to 1.40 Å (C–C–C 120 to 121°)", "H1, H2, H3, H4, H5, H6, H7, H8, H9, H10, H11, H12, H13, H14, H15 and H16": "1 C at 1.08 to 1.10 Å", "O": "2 C at 1.41 and 1.42 Å (113° apart)", "Se1 and Se2": "2 C at 1.97 to 1.99 Å (98 to 103° apart)"}, "lowest_mixture_of_other_formulas": [{"formula": "CH4", "space_group": "I-43m", "share_of_atoms": 0.565, "formation_energy_eV_per_atom": -0.258, "structure_is_from": "the Materials Project"}, {"formula": "C", "share_of_atoms": 0.274}, {"formula": "H2O", "space_group": "R-3", "share_of_atoms": 0.097, "formation_energy_eV_per_atom": -1.067, "structure_is_from": "the Materials Project"}, {"formula": "Se", "share_of_atoms": 0.065}], "energy_above_that_mixture_meV_per_atom": 160}, "measured": ["Measured at 120 K: a = 7.923 Å, b = 7.978 Å, c = 10.109 Å, α = 108.10°, β = 92.40° and γ = 91.04° (Levason et al., Dalton Transactions, 2008; COD 7003721). The relaxed volume is 4.0% smaller. In the measured cell, the relaxed fractional coordinates put every atom but H within 0.06 Å of its measured place, and every H within 0.19 Å. A measured place of H is often rough, above all where it was found with X-rays, which hardly see H and put it too near the atom that it is bonded to."], "notes_on_the_results": {"notes": ["DFT reaches this structure both by itself and after a learned potential has taken the relaxation's first steps. No distortion of lower symmetry was looked for, except any that an order of spins or orbitals brings, so the crystal may be unstable against one.", "The strongest bonds, judged by their lengths, form separate C₁₂H₁₆OSe₂ groups, and the shortest contact between those is H–H at 2.29 Å. Between atoms other than H it is C–O at 3.30 Å.", "No moments survive from a start with parallel spins.", "The band gap is indirect, from the zone-boundary point k = (0, 0.5, 0) to a point near k = (0.25, −0.54, 0.35). The least direct gap lies at a point near k = (0.2, 0.47, 0.09). Here k is in the reciprocal axes of the conventional cell."]}, "run_times": {"relaxation_and_ground_state": ["The learned potential PET-MAD, first guess at the structure, which DFT may not use (62 atoms): 51 s on 4 vCPUs (AMD EPYC).", "r²SCAN+rVV10 single point, 2 runs (62 atoms, 18 k-points, spin-polarised): 14 to 16 s each on 16 vCPUs (AMD EPYC).", "r²SCAN+rVV10 relaxation, 4 runs (62 atoms): from 17 s (12 k-points, 9 steps) to 28 s (18 k-points, 11 steps) on 16 vCPUs (AMD EPYC), summing to 86 s.", "r²SCAN+rVV10 single point with band energies, 3 runs (62 atoms, 18 k-points): from 13 s (bands at 15 k-points) to 21 s (bands at 79 k-points) on 16 vCPUs (AMD EPYC), summing to 50 s.", "Together these used 48 vCPU-minutes."]}}